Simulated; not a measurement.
{"formula": "NiPtCuIn", "space_group": "F-43m", "property": "orbital make-up of the electronic states", "method": {"name": "r²SCAN, with Löwdin's projections of the states", "program": "our DFT code", "known_error": "In our tests on 61 crystals, our DFT code and VASP agreed within 0.05 eV on a centre and 1 point on a share nine times in ten, but another choice of orbitals often changes a share by 10 to 60% of itself, and typically moves a centre by 0.1 eV, or by 0.3 for an early metal's d and 0.7 for a metal's p."}, "notes": ["Our DFT code projects the states on free atoms' orbitals, made orthogonal by Löwdin's method, and our own script averages over energy, so counts and shares are approximate.", "A shell's centre is the mean energy of the middle 80% of its filled states, over all its element's atoms, and its marks are the means around their 10% and 90% points. Its count includes its share of the bonds, so a formally empty shell has one too.", "Energies are from the Fermi level, and states are counted down to −12 eV, or −17 for In 5s and In 5p. A shell may have gaps between its marks, so its centre is a mean and needn't be a level. Weight in a distant band can pull a mark far out, and the centre too.", "Densities of states are of both spins, and are converged to about 5%, except beside narrow peaks and in dips. Those at the Fermi level are averaged over about 0.1 eV, so beside a steep edge they take in its tail.", "The rest of the states lies in shells that aren't named, such as most elements' outer s, or in no orbital, as between the atoms. Most metals' empty p shells aren't projected on, so their neighbours' counts and shares take in part of that weight.", "These states are calculated without spin–orbit coupling, which would split In 5p and Pt 5d."], "values": {"filled_shells": {"Ni 3d": {"electrons_per_atom": 9.0, "centre_eV": -1.41, "lower_mark_eV": -3.0, "upper_mark_eV": -0.7}, "Pt 5d": {"electrons_per_atom": 9.1, "centre_eV": -3.62, "lower_mark_eV": -5.3, "upper_mark_eV": -1.5}, "Cu 3d": {"electrons_per_atom": 9.7, "centre_eV": -2.65, "lower_mark_eV": -4.1, "upper_mark_eV": -1.4}, "In 5s": {"electrons_per_atom": 1.2, "centre_eV": -6.89, "lower_mark_eV": -9.1, "upper_mark_eV": -2.3}, "In 5p": {"electrons_per_atom": 2.5, "centre_eV": -4.11, "lower_mark_eV": -7.0, "upper_mark_eV": -1.1}}, "states_at_the_fermi_level_per_eV_per_atom": 0.52, "mean_states_per_eV_per_atom_in_ranges_from_the_fermi_level": {"−1.5 to 0 eV": 1.25, "−0.3 to 0 eV": 0.56, "0 to 0.3 eV": 0.46, "0 to 1.5 eV": 0.34}, "shares_at_the_fermi_level_percent": {"Ni 3d": 44, "In 5p": 18, "Pt 5d": 17, "Cu 3d": 6, "In 5s": 3, "the rest": 13}, "states_at_the_fermi_level_per_eV_per_atom_of_its_element": {"Ni 3d": 0.92, "Pt 5d": 0.35, "Cu 3d": 0.12, "In 5s": 0.053, "In 5p": 0.38}}, "structure": {"cell": {"a": 6.129}, "sites": [["Ni", "4a", 0, 0, 0], ["Pt", "4b", 0.5, 0.5, 0.5], ["Cu", "4c", 0.25, 0.25, 0.25], ["In", "4d", 0.75, 0.75, 0.75]], "relaxed_in": "r²SCAN", "starting_structure": "a calculated one from the Open Quantum Materials Database"}, "ground_state": {"method": "r²SCAN", "program": "our DFT code", "energy_above_hull_meV_per_atom": 110, "magnetic_order": "none"}, "notes_on_the_results": {"notes": ["Within 1.5 eV of the Fermi level the density of states, per eV and atom and averaged over about 0.1 eV, is highest (3.34) at −1.00 eV. It stays above half of that from −1.23 to −0.83 eV. Within 1.5 eV of the Fermi level it is lowest (0.26) at the upper end of that range."]}, "run_times": {"this_property": ["Our DFT code, r²SCAN single point with density of states (4 atoms, 10×10×10 k-mesh, 19×19×19 k-mesh for the density of states): 24 s on 4 vCPUs (AMD EPYC)."]}}